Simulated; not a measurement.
{"material": "amorphous Si₉₅B₅ oxide", "family": "silicate glasses and oxynitrides", "design": {"base": "Si", "second": "B", "second_percent": 5, "third": null, "third_percent": 0, "fourth": null, "fourth_percent": 0, "nitrogen": 0}, "nominal_atomic_percent": {"B": 1.68, "O": 66.39, "Si": 31.93}, "method": "One cell of this glass, which learned potentials quenched from the melt and DFT then relaxed. One cell's values scatter about the glass's. Springs kept the hot anions from pairing. So fast a quench leaves more disorder than a real glass has, and the composition may really crystallise or unmix. VASP then calculated the cells in r²SCAN+rVV10 at one k-point, without spin. A cell counts as relaxed if no force is over 0.15 eV/Å. A learned potential proposes how the ions follow a strain or a field, and directions in which it slides are pinned. That can leave one cell's modulus a fifth too high. The moduli are Voigt's averages, an upper bound. Neighbours are counted within 1.32 times the cation's usual distance to its three nearest anions, and their means are over the cations. The mean bond length averages each kind of bond's median. The formation energy is from the elements' crystals and molecules, whose runs had their own cutoff and k-meshes, with no correction. The electrons' responses are plain r²SCAN's. The spectrum is of independent electrons on a finer mesh, with the empty bands raised by HSE06's shift. Tauc's line is fitted where α is 30,000 to 200,000 per cm, and no gap is given where it ends well below the cells' lowest transitions. The index is at 633 nm, from ε∞ in a finite field, with that spectrum's dispersion.", "check_against_measurements": {"summary": "Against measurements on dense films and bulk glasses of oxides and oxynitrides, this method's mean error, and its root-mean-square error in a change, were: density 1% low and 5% (45 cases); Young's modulus 18% low and 21% (29 cases); index 1% high and 3% (34 cases); dielectric constant κ 3% low and 37% (76 cases); Tauc gap 13% low and 23% (31 cases, and 1 with no value). Over amorphous materials of all sorts, they were 1% high and 2% for 50 bond lengths, and 1% high and 13% for 53 coordination numbers. No formation energy or thermal conductivity was compared.", "properties": {"density": {"bar": "met", "least_change_taken_as_resolved": "12%"}, "Young's modulus": {"bar": "missed, with an error in a change of 21% (23% among films), against a bar of 11% and 64% for predicting no change", "least_change_taken_as_resolved": "26%"}, "refractive index": {"bar": "missed, with an error in a change of 4.1% among films, against a bar of 3.5% and 19% for predicting no change", "least_change_taken_as_resolved": "7%"}, "dielectric constant κ": {"bar": "missed, with an error in a change of 37% (45% among films), against a bar of 15% and 90% for predicting no change", "least_change_taken_as_resolved": "57%"}, "Tauc gap": {"bar": "missed, with an error in a change of 23%, against a bar of 9% and 39% for predicting no change", "least_change_taken_as_resolved": "26%"}, "mean bond length": {"bar": "missed, with an error in a change of 2.7% among films, against a bar of 2% and 22% for predicting no change", "least_change_taken_as_resolved": "4%"}, "mean coordination number": {"bar": "missed, with an error in a change of 13% (15% among films), against a bar of 10% and 69% for predicting no change", "least_change_taken_as_resolved": "17%"}}}, "atoms_in_the_cell": {"B": 2, "O": 67, "Si": 32}, "density_g_per_cm3": 2.325, "youngs_modulus_gpa": 73.581, "mean_coordination": 3.941, "mean_bond_length_angstrom": 1.61, "formation_energy_ev_per_atom": -2.978, "bulk_modulus_gpa": 46.598, "shear_modulus_gpa": 29.746, "failures": [], "structure_from_the_learned_potential": {"cubic_cell_side_angstrom": 11.257, "positions_angstrom": {"B": [[2.441, 9.892, 3.726], [11.081, 2.895, 4.916]], "O": [[2.918, 1.73, 3.309], [5.058, 3.122, 7.927], [2.667, 0.288, 1.015], [10.034, 2.659, 5.765], [2.155, 10.818, 7.673], [7.337, 5.837, 8.827], [5.017, 8.53, 4.277], [5.099, 7.394, 8.729], [3.163, 9.016, 0.227], [1.052, 2.325, 5.157], [7.443, 1.243, 3.585], [1.94, 4.074, 0.525], [11.196, 10.069, 8.619], [10.869, 3.707, 3.85], [10.07, 10.251, 6.308], [9.39, 1.353, 1.626], [0.588, 8.477, 11.187], [3.315, 6.543, 3.659], [8.187, 7.847, 2.011], [4.8, 9.213, 6.75], [2.98, 1.934, 8.986], [0.188, 4.92, 10.125], [2.543, 6.528, 10.875], [8.676, 3.567, 7.896], [1.257, 5.979, 7.997], [7.294, 6.8, 4.201], [2.995, 10.05, 4.969], [0.019, 3.604, 7.865], [7.259, 8.433, 9.614], [0.642, 1.602, 2.033], [6.273, 1.919, 5.869], [2.888, 8.94, 2.856], [0.796, 5.854, 2.95], [4.299, 5.146, 1.091], [1.328, 6.209, 5.409], [10.072, 1.199, 7.946], [1.14, 8.422, 6.835], [5.301, 1.899, 10.286], [9.908, 5.855, 8.279], [3.366, 6.98, 6.815], [3.611, 10.852, 9.785], [7.131, 11.059, 10.298], [1.51, 10.77, 3.28], [6.036, 6.526, 10.955], [2.539, 4.199, 4.119], [7.929, 10.465, 2.013], [5.366, 11.068, 4.702], [6.883, 1.471, 1.045], [2.113, 8.55, 9.144], [5.009, 7.515, 1.902], [10.351, 9.32, 1.855], [8.611, 10.327, 8.408], [8.108, 8.333, 6.228], [8.204, 5.657, 6.346], [4.514, 0.628, 7.397], [5.095, 10.907, 0.587], [9.095, 9.308, 4.065], [11.094, 2.438, 11.007], [11.138, 11.126, 0.153], [6.843, 5.581, 1.962], [9.301, 9.419, 10.764], [3.665, 2.48, 5.729], [3.838, 4.244, 9.98], [5.914, 6.837, 6.362], [10.662, 4.403, 1.304], [9.338, 5.699, 3.056], [7.714, 10.923, 5.677]], "Si": [[3.132, 5.031, 11.227], [0.045, 5.081, 8.542], [6.081, 0.724, 11.122], [4.784, 7.629, 7.171], [7.942, 6.444, 2.787], [6.472, 7.036, 9.514], [1.336, 9.47, 8.059], [8.481, 5.201, 7.868], [10.821, 1.289, 0.868], [10.702, 9.565, 0.3], [1.974, 0.785, 2.392], [7.928, 0.831, 2.091], [10.01, 10.843, 7.819], [5.552, 6.173, 1.174], [8.74, 9.682, 5.578], [3.595, 10.566, 0.118], [8.048, 9.811, 9.82], [2.097, 8.086, 10.697], [6.723, 0.677, 4.924], [2.547, 2.669, 4.586], [4.889, 2.065, 6.698], [0.368, 3.934, 0.111], [7.401, 6.935, 5.779], [4.575, 9.766, 5.237], [1.764, 6.918, 6.785], [9.995, 2.717, 7.386], [4.311, 2.832, 9.355], [10.723, 4.926, 2.816], [2.002, 5.704, 4.027], [4.072, 7.861, 3.153], [8.871, 9.232, 2.48], [3.283, 0.414, 8.446]]}}, "structure_relaxed_by_dft": {"cubic_cell_side_angstrom": 11.247, "positions_angstrom": {"B": [[2.444, 9.897, 3.733], [11.074, 2.89, 4.907]], "O": [[2.927, 1.731, 3.3], [5.055, 3.135, 7.925], [2.664, 0.286, 1.012], [10.028, 2.649, 5.76], [2.164, 10.806, 7.652], [7.326, 5.834, 8.816], [5.019, 8.529, 4.288], [5.075, 7.371, 8.732], [3.161, 9.003, 0.224], [1.06, 2.325, 5.146], [7.453, 1.235, 3.589], [1.933, 4.061, 0.536], [11.194, 10.062, 8.614], [10.857, 3.704, 3.843], [10.065, 10.241, 6.299], [9.385, 1.347, 1.615], [0.582, 8.458, 11.168], [3.309, 6.555, 3.651], [8.166, 7.836, 2.002], [4.807, 9.212, 6.763], [2.967, 1.939, 8.969], [0.197, 4.916, 10.115], [2.537, 6.518, 10.871], [8.67, 3.56, 7.896], [1.259, 5.979, 7.985], [7.284, 6.798, 4.198], [2.992, 10.042, 4.982], [0.023, 3.604, 7.851], [7.235, 8.428, 9.603], [0.645, 1.61, 2.025], [6.282, 1.929, 5.871], [2.91, 8.959, 2.851], [0.801, 5.845, 2.928], [4.289, 5.139, 1.105], [1.32, 6.199, 5.394], [10.069, 1.197, 7.943], [1.13, 8.416, 6.817], [5.284, 1.898, 10.28], [9.898, 5.849, 8.276], [3.358, 6.99, 6.787], [3.603, 10.846, 9.776], [7.123, 11.058, 10.285], [1.506, 10.773, 3.287], [6.035, 6.506, 10.953], [2.55, 4.201, 4.11], [7.917, 10.455, 1.998], [5.359, 11.07, 4.704], [6.871, 1.479, 1.05], [2.115, 8.54, 9.129], [5.022, 7.509, 1.905], [10.337, 9.302, 1.856], [8.606, 10.317, 8.398], [8.101, 8.321, 6.236], [8.201, 5.644, 6.336], [4.523, 0.636, 7.399], [5.094, 10.892, 0.59], [9.067, 9.296, 4.062], [11.086, 2.427, 10.982], [11.136, 11.105, 0.158], [6.836, 5.557, 1.974], [9.285, 9.411, 10.753], [3.669, 2.481, 5.725], [3.824, 4.243, 9.976], [5.908, 6.829, 6.365], [10.64, 4.389, 1.297], [9.338, 5.708, 3.056], [7.702, 10.911, 5.69]], "Si": [[3.123, 5.024, 11.228], [0.049, 5.08, 8.532], [6.073, 0.728, 11.115], [4.776, 7.622, 7.171], [7.934, 6.435, 2.787], [6.456, 7.026, 9.512], [1.34, 9.461, 8.042], [8.471, 5.194, 7.862], [10.816, 1.283, 0.861], [10.688, 9.546, 0.298], [1.974, 0.789, 2.388], [7.923, 0.832, 2.087], [10.006, 10.831, 7.813], [5.55, 6.157, 1.182], [8.729, 9.67, 5.58], [3.593, 10.554, 0.118], [8.032, 9.802, 9.807], [2.095, 8.075, 10.682], [6.724, 0.682, 4.929], [2.557, 2.67, 4.578], [4.894, 2.075, 6.695], [0.364, 3.923, 0.108], [7.394, 6.924, 5.777], [4.576, 9.766, 5.25], [1.757, 6.913, 6.767], [9.988, 2.712, 7.38], [4.3, 2.835, 9.348], [10.713, 4.919, 2.807], [2.002, 5.702, 4.012], [4.082, 7.866, 3.152], [8.853, 9.221, 2.476], [3.28, 0.418, 8.435]]}}, "run_times": ["melt and quench on the learned potential PET-MAD-S 1.6, 6 runs (99 to 101 atoms): 8,815 to 9,599 s each on 4 vCPUs (AMD EPYC).", "r²SCAN+rVV10 relaxation in VASP, 6 runs (99 to 101 atoms): 222 to 418 s each on 16 vCPUs (AMD EPYC, Intel Xeon).", "r²SCAN response to a field in VASP, 4 runs (101 atoms): 760 to 2,223 s each on 16 vCPUs (AMD EPYC, Intel Xeon).", "r²SCAN response to a field in VASP (again, by damped steps, as the Born charges had missed their sum rule), 2 runs (101 atoms): 896 to 1,574 s each on 16 vCPUs (AMD EPYC, Intel Xeon).", "r²SCAN+rVV10 force constants in VASP, 4 runs (101 atoms): 462 to 653 s each on 16 vCPUs (Intel Xeon).", "r²SCAN+rVV10 elastic constants in VASP, 6 runs (99 to 101 atoms): 602 to 1,124 s each on 16 vCPUs (AMD EPYC, Intel Xeon).", "HSE06 levels in VASP, 4 runs (101 atoms): 121 to 210 s each on 16 vCPUs (AMD EPYC, Intel Xeon).", "r²SCAN optical spectrum in VASP, 4 runs (101 atoms): 443 to 631 s each on 16 vCPUs (AMD EPYC, Intel Xeon)."]}